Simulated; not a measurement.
{"material": "amorphous Zn₇₄Al₂₆ oxide", "family": "amorphous oxide semiconductors", "design": {"base": "Zn", "second": "Al", "second_percent": 26, "third": null, "third_percent": 0, "fourth": null, "fourth_percent": 0}, "nominal_atomic_percent": {"Al": 12.21, "O": 53.05, "Zn": 34.74}, "method": "One cell of this glass, which learned potentials quenched from the melt and DFT then relaxed. One cell's values scatter about the glass's. Springs kept the hot anions from pairing. So fast a quench leaves more disorder than a real glass has, and the composition may really crystallise or unmix. VASP then calculated the cells in r²SCAN+rVV10 at one k-point, without spin. A cell counts as relaxed if no force is over 0.15 eV/Å. A learned potential proposes how the ions follow a strain or a field, and directions in which it slides are pinned. That can leave one cell's modulus a fifth too high. The moduli are Voigt's averages, an upper bound. Neighbours are counted within 1.32 times the cation's usual distance to its three nearest anions, and their means are over the cations. The mean bond length averages each kind of bond's median. The formation energy is from the elements' crystals and molecules, whose runs had their own cutoff and k-meshes, with no correction. The electrons' responses are plain r²SCAN's. ε∞ is from our DFT code, by perturbation theory on a 3×3×3 mesh, with the cells as VASP had relaxed them. The ions' part of κ is VASP's, with Born charges from a finite field at one k-point. The spectrum is VASP's, of independent electrons on a 3×3×3 mesh, with the empty bands raised by HSE06's shift. Tauc's line is fitted where α is 30,000 to 200,000 per cm, and no gap is given where it ends well below the cells' lowest transitions. The index is at 633 nm, from our DFT code's ε∞, with that spectrum's dispersion.", "check_against_measurements": {"summary": "Against measurements on dense films and bulk glasses of oxides and oxynitrides, this method's mean error, and its root-mean-square error in a change, were: density 1% low and 5% (45 cases); Young's modulus 18% low and 21% (29 cases); index 1% high and 3% (34 cases); dielectric constant κ 3% low and 37% (76 cases); Tauc gap 13% low and 23% (31 cases, and 1 with no value). Over amorphous materials of all sorts, they were 1% high and 2% for 50 bond lengths, and 1% high and 13% for 53 coordination numbers. No formation energy or thermal conductivity was compared. Those cases had ε∞ from VASP's finite field at one k-point, so the index and κ with our DFT code's ε∞ haven't been compared with measurements.", "properties": {"density": {"bar": "met", "least_change_taken_as_resolved": "12%"}, "Young's modulus": {"bar": "missed, with an error in a change of 21% (23% among films), against a bar of 11% and 64% for predicting no change", "least_change_taken_as_resolved": "26%"}, "refractive index": {"bar": "missed, with an error in a change of 4.1% among films, against a bar of 3.5% and 19% for predicting no change", "least_change_taken_as_resolved": "7%"}, "dielectric constant κ": {"bar": "missed, with an error in a change of 37% (45% among films), against a bar of 15% and 90% for predicting no change", "least_change_taken_as_resolved": "57%"}, "mean bond length": {"bar": "missed, with an error in a change of 2.7% among films, against a bar of 2% and 22% for predicting no change", "least_change_taken_as_resolved": "4%"}, "mean coordination number": {"bar": "missed, with an error in a change of 13% (15% among films), against a bar of 10% and 69% for predicting no change", "least_change_taken_as_resolved": "17%"}}}, "atoms_in_the_cell": {"Al": 12, "O": 53, "Zn": 35}, "density_g_per_cm3": 4.826, "youngs_modulus_gpa": 92.672, "mean_coordination": 4.213, "mean_bond_length_angstrom": 1.93, "formation_energy_ev_per_atom": -2.027, "static_dielectric_constant": 12.348, "refractive_index": 1.942, "bulk_modulus_gpa": 89.561, "shear_modulus_gpa": 34.904, "electronic_dielectric_constant": 3.634, "hse06_gap_between_levels_at_gamma_ev": 2.967, "failures": [], "structure_from_the_learned_potential": {"cubic_cell_side_angstrom": 10.643, "positions_angstrom": {"Al": [[4.27, 0.164, 10.497], [2.033, 0.901, 6.079], [9.622, 1.007, 5.94], [3.585, 6.412, 6.338], [0.494, 0.109, 3.445], [8.698, 4.111, 10.445], [0.318, 7.812, 0.237], [1.542, 7.302, 7.981], [5.391, 2.008, 8.123], [4.575, 7.854, 8.832], [8.465, 6.022, 4.863], [9.162, 1.557, 9.033]], "O": [[7.618, 5.426, 0.297], [7.998, 2.638, 9.804], [8.841, 7.745, 4.873], [1.837, 4.347, 0.831], [3.557, 7.205, 2.405], [8.755, 10.488, 8.904], [2.08, 10.077, 3.044], [1.578, 0.579, 7.739], [4.981, 6.735, 10.154], [4.85, 6.108, 7.629], [3.807, 4.823, 5.482], [3.542, 0.095, 5.56], [6.872, 2.69, 2.095], [1.186, 3.701, 8.331], [9.632, 4.94, 9.215], [6.348, 8.004, 2.124], [5.863, 2.656, 4.763], [3.531, 2.597, 2.681], [9.122, 7.773, 0.2], [5.492, 1.055, 9.608], [0.509, 0.519, 5.178], [1.186, 6.844, 9.658], [1.128, 7.592, 4.672], [7.902, 0.308, 1.107], [9.422, 2.125, 7.364], [6.597, 10.531, 3.997], [9.442, 3.598, 1.332], [0.401, 1.49, 2.301], [5.667, 8.742, 7.633], [2.829, 1.253, 10.622], [5.766, 5.197, 2.628], [0.643, 7.204, 1.801], [9.754, 9.729, 3.154], [0.446, 9.545, 10.556], [8.714, 10.166, 6.219], [0.334, 8.456, 7.638], [8.09, 7.581, 7.837], [6.232, 0.916, 6.994], [1.889, 5.942, 6.857], [5.031, 3.708, 10.576], [6.295, 3.509, 7.585], [8.665, 5.848, 3.116], [3.154, 7.962, 7.697], [4.18, 7.609, 5.118], [9.681, 5.169, 5.851], [3.812, 2.807, 8.16], [10.536, 1.606, 10.11], [8.692, 2.06, 4.89], [6.785, 5.863, 5.383], [2.143, 2.571, 5.664], [1.351, 4.728, 3.53], [4.107, 9.147, 10.03], [4.818, 0.071, 1.532]], "Zn": [[3.452, 0.674, 2.723], [2.632, 8.294, 3.761], [5.241, 3.41, 3.048], [1.125, 0.559, 0.648], [5.649, 4.334, 5.836], [6.51, 9.947, 2.107], [6.532, 6.997, 6.938], [1.993, 2.032, 8.935], [0.761, 5.771, 5.113], [10.132, 4.095, 7.396], [7.477, 2.484, 6.385], [8.218, 9.545, 4.386], [5.25, 6.829, 3.556], [5.647, 5.4, 0.704], [7.962, 7.006, 1.664], [6.462, 2.057, 0.312], [3.349, 3.125, 0.711], [9.466, 8.288, 6.604], [2.616, 3.887, 6.983], [2.764, 3.608, 4.213], [2.08, 5.951, 2.096], [8.546, 6.608, 9.343], [7.278, 9.927, 7.675], [10.373, 7.869, 3.383], [5.314, 0.818, 5.242], [7.806, 4.358, 2.386], [4.94, 4.566, 8.81], [8.859, 9.688, 0.041], [4.179, 9.162, 6.396], [9.304, 1.617, 1.273], [7.391, 1.644, 3.602], [0.355, 10.065, 8.639], [4.56, 8.027, 0.978], [0.975, 4.889, 9.833], [0.55, 3.561, 2.202]]}}, "structure_relaxed_by_dft": {"cubic_cell_side_angstrom": 10.599, "positions_angstrom": {"Al": [[4.252, 0.153, 10.465], [2.017, 0.886, 6.037], [9.595, 1.015, 5.896], [3.547, 6.406, 6.291], [0.473, 0.092, 3.411], [8.641, 4.115, 10.367], [0.331, 7.767, 0.258], [1.524, 7.253, 7.967], [5.42, 2.038, 8.122], [4.538, 7.818, 8.78], [8.406, 5.994, 4.825], [9.144, 1.554, 8.984]], "O": [[7.56, 5.427, 0.252], [7.965, 2.622, 9.741], [8.774, 7.714, 4.83], [1.844, 4.306, 0.848], [3.556, 7.138, 2.409], [8.757, 10.439, 8.87], [2.045, 10.008, 2.978], [1.608, 0.533, 7.7], [4.903, 6.644, 10.073], [4.825, 6.095, 7.56], [3.774, 4.825, 5.425], [3.519, 0.108, 5.457], [6.843, 2.663, 2.097], [1.196, 3.678, 8.311], [9.594, 4.942, 9.153], [6.322, 7.952, 2.097], [5.859, 2.671, 4.772], [3.512, 2.568, 2.701], [9.099, 7.735, 0.199], [5.479, 1.022, 9.566], [0.51, 0.485, 5.143], [1.221, 6.804, 9.651], [1.096, 7.603, 4.699], [7.854, 0.321, 1.094], [9.412, 2.119, 7.321], [6.527, 10.479, 3.989], [9.391, 3.604, 1.296], [0.388, 1.497, 2.308], [5.618, 8.733, 7.6], [2.825, 1.241, 10.569], [5.762, 5.165, 2.632], [0.634, 7.136, 1.817], [9.681, 9.683, 3.097], [0.459, 9.5, 10.545], [8.68, 10.138, 6.174], [0.299, 8.387, 7.65], [8.034, 7.61, 7.781], [6.252, 0.949, 6.983], [1.867, 5.905, 6.833], [5.022, 3.671, 10.541], [6.312, 3.545, 7.574], [8.65, 5.811, 3.091], [3.121, 7.931, 7.648], [4.158, 7.605, 5.09], [9.602, 5.156, 5.834], [3.83, 2.805, 8.109], [10.511, 1.597, 10.067], [8.69, 2.082, 4.84], [6.713, 5.873, 5.304], [2.088, 2.563, 5.656], [1.317, 4.719, 3.535], [4.092, 9.086, 10.005], [4.79, 0.081, 1.545]], "Zn": [[3.457, 0.643, 2.802], [2.604, 8.243, 3.732], [5.22, 3.383, 3.046], [1.147, 0.552, 0.675], [5.603, 4.342, 5.843], [6.474, 9.89, 2.096], [6.494, 7.0, 6.874], [2.005, 2.01, 8.883], [0.736, 5.76, 5.098], [10.108, 4.088, 7.36], [7.482, 2.529, 6.345], [8.151, 9.505, 4.357], [5.262, 6.788, 3.586], [5.603, 5.367, 0.725], [7.938, 6.958, 1.634], [6.483, 1.964, 0.335], [3.352, 3.083, 0.722], [9.449, 8.271, 6.535], [2.617, 3.879, 6.959], [2.729, 3.587, 4.199], [2.094, 5.892, 2.086], [8.509, 6.616, 9.27], [7.261, 9.873, 7.659], [10.309, 7.819, 3.37], [5.302, 0.845, 5.265], [7.77, 4.327, 2.372], [4.922, 4.601, 8.81], [8.858, 9.655, 0.067], [4.137, 9.156, 6.363], [9.279, 1.622, 1.248], [7.364, 1.617, 3.596], [0.35, 10.017, 8.619], [4.528, 7.954, 0.975], [0.973, 4.85, 9.815], [0.518, 3.557, 2.21]]}}, "run_times": ["r²SCAN response to a field in our DFT code, 4 runs (98 to 100 atoms): 22 to 29 s each on one H100."]}